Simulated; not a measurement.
{"material": "amorphous SiO₂/largely crystalline HfO₂ with an oxide layer of Ca, at 3.6×10¹⁴ cations/cm²", "family": "thinner and thicker dipole layers between amorphous silica and largely crystalline hafnia", "design": {"dopant": "Ca", "codopant": null, "share": 50, "cations": 4}, "added_cations_1e14_per_cm2": {"Ca": 3.63}, "method": "Learned potentials made this structure. NEP89 quenched the two films, and PET-MAD relaxed them, and then, with every mass set to 25 u, melted the middle of the stack at 5000 K, held it at 3200 K for 4.5 ps, cooled it to 1400 K in 9 ps and then to 100 K, and relaxed it. r²SCAN at 500 eV (PAW, Γ point, dipole correction) then relaxed it for up to 12 steps, towards 0.12 eV/Å. Atoms tagged 0 stayed where the potentials put them, and those tagged 2 moved as one body. The undoped stacks' and crystalline oxides' values were calculated beforehand in the DFT code, with the same PAW files. A threshold shift is the vacuum step of a blank, which is the same stack with a layer of HfO₂, less this stack's. The blank's layer has as many cations as this one. What HSE06 adds to the blank is taken from a blank with eight. No cell was tested for whether bonds still join the silica to the hafnia.", "check_against_measurements": "At this dose the method failed its check. With La, Al and Y, mean shifts from the blank were 0.165 V off, where predicting no shift gives 0.166, though the three came out in the measured order. From the stack with no layer, which wasn't the check's zero, they were 0.05 V off. The measured values were interpolated or scaled from other doses, and the other elements and quantities are unchecked at this one. No measured shift was compared for Ca.", "limits": "There is no silicon channel, gate metal or fixed charge, and the layer was put at the interface by hand. The potentials have no explicit long-range electrostatics. PET-MAD's energies favour large dipoles more than r²SCAN's do, so it probably exaggerates differences between layers. The slab's free faces can set its gap. The melt's height is fixed by an assumed volume for each oxide, which the added thickness mostly repeats.", "note": "This is one small glass. Its step scatters from glass to glass by 0.6 to 1.2 V, depending on the layer, so only the mean of many is a prediction. A state's shares are as the DFT code divides it among the atoms, and another division would give other shares.", "zero_of_the_shifts": "The blank only adds HfO₂ to HfO₂, which should shift nothing, yet its vacuum step lies 0.21 ± 0.05 V from that of the stack with no layer, for an unknown cause. So the zero of these shifts is unsure by about that much, and those from the blank were mostly more negative than the measured ones.", "threshold_shift_of_all_cells_V": {"mean": -0.455, "standard_error": 0.08, "cells": 128, "mean_from_the_stack_with_no_layer": -0.241}, "r2SCAN": {"vacuum_step_hafnia_less_silica_eV": -1.079, "slab_gap_eV": 4.186, "highest_filled_state_shares": {"O": 0.93, "Si": 0.05, "Hf": 0.0, "Ca": 0.01}, "lowest_empty_state_shares": {"O": 0.41, "Si": 0.0, "Hf": 0.58, "Ca": 0.01}, "threshold_shift_V": 0.754, "largest_force_left_eV_per_angstrom": 0.341, "dopants": {"Ca": {"effective_coordination_number": 4.35, "oxygen_bond_angstrom": 2.324, "share_of_its_oxygens_on_Si": 0.67, "share_of_its_oxygens_on_Hf": 0.56}}, "Si_O_Si_bridges": 41, "oxygens_on_one_Si": 15, "O_O_bonds": 0}, "structure_from_the_learned_potentials": {"cell_angstrom": [10.5, 10.5, 28.0], "elements": "O Si O O O O Si O O O Si O O O Si O O Si O Si O Si O O O Si O Si Si O Si Si O O O O Si O O O O O Si O O O O O Si Si Si Si O O O O O O O O Si O O Si Si Si O O Si O Si O Hf O O O Hf Hf Hf O O O Hf Hf O O O Hf Hf O O Hf O O O O Hf O O Hf Hf Hf O O O O O O Hf O Hf O O O O O Hf O Hf Hf O Hf O Hf O O O O O O Hf O Hf O O O O O Hf Hf O O O O O O Ca Ca Ca O O Ca", "tags": "10101111011001011011101010001011110111000010000100101010010000010110110022222221112212211212111112211222112221112121212121212121221122121211121111111111", "positions_angstrom": [[0.737, 4.72, 14.362], [9.276, 6.598, 9.016], [2.11, 10.408, 11.229], [2.996, 5.014, 5.298], [6.573, 2.42, 11.056], [6.554, 8.298, 10.62], [1.69, 5.522, 15.381], [10.479, 0.038, 12.848], [1.563, 6.036, 7.029], [8.644, 6.46, 10.499], [1.298, 0.904, 12.385], [9.256, 2.443, 7.583], [2.486, 1.594, 9.023], [8.798, 8.683, 12.006], [8.118, 1.306, 7.472], [8.45, 0.64, 11.282], [2.652, 4.389, 12.697], [5.619, 5.34, 8.57], [5.274, 2.466, 13.184], [3.042, 0.523, 10.098], [8.697, 7.638, 14.482], [3.418, 9.474, 7.552], [9.529, 8.063, 16.925], [8.483, 7.932, 8.497], [4.243, 1.351, 10.789], [4.455, 5.193, 6.001], [5.246, 6.572, 5.639], [1.819, 4.564, 6.366], [0.634, 8.057, 16.714], [4.248, 5.209, 7.659], [5.401, 1.539, 11.853], [0.127, 3.164, 10.413], [4.832, 5.441, 13.619], [8.997, 2.968, 10.251], [0.328, 7.123, 8.962], [5.391, 5.404, 10.134], [8.944, 10.203, 12.503], [0.32, 4.313, 11.578], [0.644, 3.569, 8.87], [4.739, 2.2, 7.716], [10.146, 8.079, 6.588], [4.772, 8.794, 6.977], [7.765, 7.623, 11.325], [6.522, 4.073, 8.05], [7.016, 1.912, 6.438], [3.622, 9.763, 9.155], [6.17, 6.789, 8.097], [8.211, 0.085, 13.968], [5.922, 2.996, 6.959], [5.887, 7.631, 6.724], [7.886, 1.792, 10.33], [8.675, 8.676, 7.072], [2.419, 0.565, 13.596], [8.685, 10.321, 7.12], [0.808, 1.854, 11.016], [0.257, 4.085, 6.263], [2.465, 3.141, 6.887], [7.191, 6.649, 12.571], [2.119, 8.528, 7.406], [7.323, 1.287, 8.887], [10.026, 3.853, 7.716], [3.101, 0.407, 6.82], [5.366, 3.873, 5.699], [3.377, 5.829, 12.969], [0.922, 7.451, 7.468], [7.744, 6.425, 14.081], [0.843, 2.396, 13.372], [9.201, 5.213, 8.117], [1.116, 3.931, 12.958], [3.316, 6.91, 11.87], [3.167, 1.871, 7.567], [7.318, 8.254, 6.234], [9.647, 2.359, 21.172], [8.292, 9.362, 22.632], [3.041, 5.858, 22.642], [8.291, 5.858, 22.634], [9.659, 5.857, 21.165], [6.99, 4.106, 22.271], [9.659, 9.36, 21.164], [9.804, 5.949, 19.117], [4.4, 7.473, 16.81], [3.779, 5.913, 18.972], [1.745, 7.608, 22.272], [6.996, 7.609, 22.264], [3.24, 9.691, 17.122], [8.233, 0.622, 20.682], [5.842, 2.36, 22.7], [5.637, 2.336, 17.3], [8.456, 7.432, 18.518], [2.983, 4.101, 20.691], [6.278, 0.534, 18.049], [1.737, 0.61, 22.279], [7.891, 5.573, 17.661], [4.575, 9.135, 19.097], [5.434, 4.298, 16.602], [6.951, 2.416, 15.499], [5.249, 9.545, 17.108], [0.589, 2.359, 22.702], [5.512, 4.106, 20.887], [6.145, 0.929, 14.375], [2.888, 4.212, 18.423], [4.407, 5.859, 21.17], [0.263, 4.106, 20.889], [5.851, 5.864, 22.692], [1.341, 1.404, 16.446], [9.697, 2.081, 19.052], [2.996, 7.611, 20.688], [5.511, 0.613, 20.888], [4.395, 2.36, 21.179], [2.814, 4.795, 16.361], [2.417, 0.141, 15.523], [1.319, 8.22, 18.171], [5.852, 9.357, 22.694], [4.665, 0.98, 15.908], [5.522, 7.61, 20.876], [7.085, 8.486, 17.423], [6.99, 0.611, 22.271], [9.405, 3.718, 16.466], [4.406, 9.36, 21.172], [8.173, 9.137, 15.693], [3.033, 2.362, 22.66], [3.222, 7.833, 18.51], [8.234, 4.1, 20.683], [7.543, 4.381, 16.042], [0.6, 5.862, 22.696], [1.056, 9.126, 15.601], [3.041, 9.362, 22.644], [4.033, 2.576, 18.618], [0.263, 0.613, 20.888], [2.982, 0.622, 20.693], [4.667, 5.88, 15.635], [7.421, 2.86, 18.075], [1.738, 4.106, 22.278], [8.284, 2.36, 22.651], [6.217, 9.544, 15.279], [0.274, 7.609, 20.879], [6.622, 6.332, 15.312], [8.247, 7.611, 20.678], [8.273, 0.694, 18.512], [9.381, 4.067, 18.405], [9.166, 9.424, 19.103], [0.599, 9.356, 22.695], [5.888, 0.166, 12.521], [8.865, 0.308, 16.641], [2.769, 6.386, 14.472], [8.168, 4.854, 14.148], [9.948, 1.863, 15.242], [1.438, 1.201, 18.675], [6.254, 4.534, 12.042], [0.864, 6.498, 16.305], [1.049, 3.73, 18.386], [4.56, 7.702, 10.32]]}, "structure_after_r2SCAN": {"cell_angstrom": [10.5, 10.5, 28.0], "elements": "O Si O O O O Si O O O Si O O O Si O O Si O Si O Si O O O Si O Si Si O Si Si O O O O Si O O O O O Si O O O O O Si Si Si Si O O O O O O O O Si O O Si Si Si O O Si O Si O Hf O O O Hf Hf Hf O O O Hf Hf O O O Hf Hf O O Hf O O O O Hf O O Hf Hf Hf O O O O O O Hf O Hf O O O O O Hf O Hf Hf O Hf O Hf O O O O O O Hf O Hf O O O O O Hf Hf O O O O O O Ca Ca Ca O O Ca", "tags": "10101111011001011011101010001011110111000010000100101010010000010110110022222221112212211212111112211222112221112121212121212121221122121211121111111111", "positions_angstrom": [[0.765, 4.903, 14.428], [9.276, 6.598, 9.016], [2.056, 10.415, 11.199], [2.996, 5.014, 5.298], [6.598, 2.278, 11.1], [6.662, 8.264, 10.67], [1.871, 5.531, 15.428], [10.48, 0.11, 12.841], [1.563, 6.036, 7.029], [8.675, 6.381, 10.484], [1.307, 0.963, 12.358], [9.256, 2.443, 7.583], [2.486, 1.594, 9.023], [8.962, 8.552, 11.981], [8.118, 1.306, 7.472], [8.486, 0.493, 11.201], [2.581, 4.437, 12.674], [5.619, 5.34, 8.57], [5.314, 2.254, 13.239], [3.026, 0.517, 10.095], [8.864, 7.282, 14.423], [3.418, 9.474, 7.552], [9.691, 7.696, 16.835], [8.483, 7.932, 8.497], [4.22, 1.335, 10.806], [4.455, 5.193, 6.001], [5.246, 6.572, 5.639], [1.819, 4.564, 6.366], [0.743, 8.153, 16.705], [4.248, 5.209, 7.659], [5.394, 1.408, 11.869], [0.12, 3.213, 10.439], [4.897, 5.218, 13.509], [9.004, 2.908, 10.291], [0.328, 7.123, 8.962], [5.406, 5.399, 10.134], [9.009, 10.092, 12.437], [0.237, 4.354, 11.626], [0.644, 3.569, 8.87], [4.739, 2.2, 7.716], [10.146, 8.079, 6.588], [4.772, 8.794, 6.977], [7.848, 7.532, 11.352], [6.522, 4.073, 8.05], [7.016, 1.912, 6.438], [3.622, 9.763, 9.155], [6.17, 6.789, 8.097], [8.23, -0.167, 13.881], [5.922, 2.996, 6.959], [5.887, 7.631, 6.724], [7.912, 1.712, 10.34], [8.675, 8.676, 7.072], [2.406, 0.59, 13.553], [8.685, 10.321, 7.12], [0.874, 1.942, 11.037], [0.257, 4.085, 6.263], [2.465, 3.141, 6.887], [7.26, 6.516, 12.545], [2.119, 8.528, 7.406], [7.323, 1.287, 8.887], [10.026, 3.853, 7.716], [3.101, 0.407, 6.82], [5.366, 3.873, 5.699], [3.465, 5.779, 12.958], [0.922, 7.451, 7.468], [7.868, 6.119, 13.999], [0.837, 2.47, 13.421], [9.201, 5.213, 8.117], [1.054, 4.019, 13.022], [3.454, 6.923, 11.921], [3.167, 1.871, 7.567], [7.318, 8.254, 6.234], [9.583, 1.992, 21.028], [8.228, 8.996, 22.488], [2.977, 5.492, 22.498], [8.227, 5.491, 22.49], [9.595, 5.491, 21.021], [6.926, 3.739, 22.127], [9.595, 8.993, 21.019], [9.817, 5.596, 18.985], [4.72, 6.946, 16.928], [3.643, 5.539, 18.862], [1.681, 7.241, 22.128], [6.932, 7.242, 22.119], [3.374, 8.885, 16.504], [8.169, 0.256, 20.538], [5.778, 1.994, 22.556], [5.671, 1.94, 17.236], [8.523, 7.057, 18.374], [2.919, 3.734, 20.547], [6.298, 0.094, 17.905], [1.673, 0.244, 22.135], [7.972, 5.155, 17.475], [4.393, 8.819, 18.89], [5.513, 3.88, 16.46], [7.007, 2.01, 15.446], [5.34, 9.028, 16.953], [0.525, 1.992, 22.558], [5.448, 3.739, 20.743], [6.189, 0.592, 14.302], [2.864, 3.807, 18.304], [4.343, 5.492, 21.026], [0.199, 3.739, 20.745], [5.787, 5.497, 22.548], [1.672, 1.111, 16.512], [9.726, 1.709, 18.922], [2.932, 7.244, 20.544], [5.447, 0.246, 20.743], [4.331, 1.993, 21.035], [2.874, 4.532, 16.26], [2.635, -0.076, 15.388], [1.381, 8.6, 18.138], [5.788, 8.99, 22.549], [4.674, 0.595, 15.811], [5.458, 7.244, 20.732], [7.201, 8.086, 17.223], [6.926, 0.245, 22.127], [9.435, 3.272, 16.32], [4.342, 8.994, 21.027], [8.307, 8.816, 15.577], [2.969, 1.995, 22.516], [3.144, 7.454, 18.279], [8.17, 3.733, 20.539], [7.62, 3.972, 15.855], [0.536, 5.495, 22.552], [0.915, 9.155, 15.474], [2.977, 8.995, 22.5], [4.108, 2.224, 18.562], [0.199, 0.246, 20.744], [2.918, 0.256, 20.549], [4.809, 5.518, 15.58], [7.437, 2.422, 18.02], [1.674, 3.739, 22.134], [8.22, 1.994, 22.507], [6.335, 9.194, 15.154], [0.21, 7.243, 20.735], [6.745, 5.974, 15.204], [8.183, 7.244, 20.534], [8.262, 0.349, 18.394], [9.418, 3.691, 18.263], [9.141, 9.047, 18.974], [0.535, 8.989, 22.551], [5.842, -0.031, 12.421], [8.971, -0.049, 16.566], [2.977, 6.322, 14.504], [8.235, 4.528, 13.95], [10.213, 1.426, 15.24], [1.396, 0.485, 18.66], [6.327, 4.418, 11.949], [1.49, 6.652, 16.556], [1.001, 3.505, 18.218], [4.653, 7.737, 10.363]]}, "run_times": ["melt and quench of 2 cells with the learned potential PET-MAD, 64 runs (152 atoms): 1,801 to 5,402 s each on 4 vCPUs (AMD EPYC, Intel Xeon).", "r²SCAN relaxation, 128 runs (152 atoms): 85 to 883 s each on 16 vCPUs (AMD EPYC, Intel Xeon).", "HSE06 single point, 4 runs (152 atoms): 352 to 643 s each on 16 vCPUs (AMD EPYC, Intel Xeon)."]}